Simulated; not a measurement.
{"formula": "YNi", "space_group": "Pnma", "property": "relaxed structure and ground state", "method": {"name": "r²SCAN+D4", "program": "dft", "in_general": "The crystal is relaxed with density functional theory in a plane-wave PAW code, using r²SCAN+D4, with spin. That is r²SCAN, a meta-GGA functional, with the D4 correction for dispersion forces. DFT starts from a learned potential's guess (PET-MAD or PET-OMat) where that lies near the starting structure, and from the starting structure too where the guess goes far. A few collinear magnetic orders are tried wherever a moment survives, and the relaxation keeps the starting symmetry unless such an order lowers it. All this is at 0 K, for perfectly ordered crystals, without zero-point energy, spin–orbit coupling or a Hubbard U. D4 adds an attraction between pairs of atoms, whose strength goes by their elements, their numbers of neighbours and their estimated charges, and a term for triples. For many elements the pairs' strength can change abruptly with the number of neighbours, which put steps of up to 40 meV per atom in the energies of their measured crystals as we scaled the cells. Such steps turned up with Be, Na, Mg, K, Ca, Cr, Mn, Fe, Co, Ni, Rb, Sr, Tc, Ru, Pd, In, Sn, Cs, Ba, Eu, Re, Os, Tl and Pb, though seldom with some of them. Smaller ones, of up to about 7 meV per atom, also turned up with some of the other elements, most often Mo and W."}, "notes": ["The dispersion term of r²SCAN+D4 can change abruptly with an atom's number of neighbours. As we scaled measured crystals' cells, this put steps of up to 12 meV per atom in the energies of some with Ni. We didn't check this crystal or its elements' references for such a step. One could make its cell and energy wrong."], "structure": {"cell": {"a": 7.156, "b": 4.071, "c": 5.468}, "sites": [["Y", "4c", 0.18, 0.25, 0.1321], ["Ni", "4c", 0.0353, 0.25, 0.6191]], "relaxed_in": "r²SCAN+D4", "starting_structure": "a measured one from the Crystallography Open Database", "before_relaxation": {"space_group": "Pnma", "cell": {"a": 7.156, "b": 4.124, "c": 5.515}, "sites": [["Y", "4c", 0.1798, 0.25, 0.1325], ["Ni", "4c", 0.0357, 0.25, 0.6233]]}}, "values": {"volume_Å3_per_atom": 19.91, "density_g_per_cm3": 6.16, "formation_energy_eV_per_atom": -0.359, "band_gap_eV": 0.0, "magnetic_order": "none"}, "measured": ["Measured at an unlisted temperature: a = 7.156 Å, b = 4.124 Å and c = 5.515 Å (Klepp and Parthé, Acta Crystallographica B 36, 3093, 1980; COD 2106095). The relaxed volume is 2.1% smaller. In the measured cell, the relaxed fractional coordinates put every atom within 0.03 Å of its measured place."], "notes_on_the_results": {"notes": ["Relaxed YNi: space group Pnma, 8 atoms in the primitive cell, 19.91 Å³ per atom, 6.16 g/cm³", "Neighbours: Y has 7 Ni at 2.86 to 2.99 Å and 6 Y (4 at 3.55 and 2 at 3.59 Å). Ni has 2 Ni at 2.47 Å (111° apart) and 7 Y at 2.86 to 2.99 Å.", "Formation energy: −0.359 eV per atom, from hcp Y (space group P6_3/mmc, ferromagnetic in r²SCAN+D4, unlike the real metal; the moments lower it by about 40 meV per atom) and ferromagnetic fcc Ni (space group Fm-3m).", "Magnetism: no moments. No lower state came from starting with parallel or opposed spins.", "Band gap (r²SCAN+D4): none, so it is a metal. The density of states at the Fermi level, averaged over about 0.1 eV, is 0.70 per eV per atom."]}, "run_times": {"this_calculation": ["r²SCAN+D4 single point, 10 runs (8 atoms): from 8 s (200 k-points, light settings) to 29 s (200 k-points, spin-polarised, light settings) on 4 vCPUs (Intel Xeon), summing to 2.9 min.", "r²SCAN+D4 single point, 2 runs (16 atoms, 5×5×5 k-mesh, spin-polarised, light settings): 16 to 31 s each on 16 vCPUs.", "r²SCAN+D4 relaxation (8 atoms, 240 k-points, 5 steps): 12 s on 16 vCPUs (Intel Xeon).", "r²SCAN+D4 single point with band energies (8 atoms, 280 k-points, bands at 250 k-points): 8 s on 16 vCPUs (AMD EPYC).", "Together these used 29 vCPU-minutes."]}}